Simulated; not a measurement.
{"material": "amorphous B₄₄Si₃₉Ge₁₇ oxide", "nominal_atomic_percent": {"B": 15.83, "Ge": 6.12, "O": 64.03, "Si": 14.03}, "how_its_cells_were_made": "The learned potential PET-MAD-S 1.6 cooled 6 melts of about 100 atoms (starting temperature 3900 to 4500 K) at 110 to 120 K/ps, with its pressure corrected to DFT's, to 45% of their starting temperature, and then to 300 K in a few ps. VASP, in r²SCAN+rVV10 without spin, then relaxed each glass's atoms and volume at 0 K. Springs kept the hot anions from pairing. So fast a quench leaves more disorder than a real glass has, and the composition may really crystallise or unmix.", "caution": "Some of these results are doubtful; see the notes after them.", "cell": "Number 3 of 6. One cell's values scatter about the glass's.", "atoms_in_the_cell": {"B": 16, "Ge": 6, "O": 64, "Si": 14}, "structure": {"method": "A learned potential's quench, last relaxed in r²SCAN+rVV10 by our DFT code.", "cubic_cell_side_angstrom": 11.287, "positions_angstrom": {"B": [[7.54, 3.87, 10.41], [9.34, 6.72, 11.26], [2.43, 0.16, 0.9], [10.08, 3.57, 5.27], [4.6, 4.67, 10.7], [0.49, 4.74, 6.7], [8.42, 11.1, 0.25], [5.01, 10.7, 4.21], [3.06, 7.92, 1.7], [6.37, 5.94, 9.62], [9.34, 5.89, 2.29], [3.16, 1.03, 5.09], [2.96, 10.94, 9.81], [2.81, 11.13, 7.22], [4.49, 4.22, 6.42], [4.45, 6.52, 3.38]], "Ge": [[4.39, 9.68, 0.38], [9.12, 8.15, 3.5], [6.62, 7.97, 7.56], [8.13, 10.44, 9.02], [3.44, 3.01, 8.79], [4.55, 3.98, 2.17]], "O": [[11.18, 4.31, 5.54], [7.66, 9.33, 7.78], [9.14, 3.35, 6.22], [10.28, 2.39, 1.45], [4.82, 3.31, 5.43], [10.25, 4.9, 2.17], [0.75, 9.54, 4.1], [3.61, 8.12, 0.46], [5.0, 8.46, 7.18], [0.27, 4.18, 7.93], [8.94, 6.4, 3.5], [5.06, 4.77, 0.7], [6.91, 0.41, 9.01], [8.8, 0.78, 6.51], [3.86, 7.54, 2.73], [3.97, 5.24, 3.23], [6.66, 7.14, 9.07], [9.05, 0.9, 10.99], [2.55, 11.2, 8.55], [5.5, 6.8, 4.21], [8.79, 6.44, 1.14], [3.4, 2.72, 1.98], [6.0, 10.85, 3.29], [7.13, 2.07, 4.95], [2.16, 0.08, 10.85], [1.86, 2.41, 9.01], [6.62, 2.91, 10.04], [1.64, 0.91, 1.73], [6.97, 4.69, 4.82], [0.98, 6.95, 4.1], [2.84, 0.97, 6.44], [4.17, 10.29, 10.04], [2.91, 9.91, 6.62], [7.67, 8.84, 2.91], [8.61, 3.54, 11.16], [4.71, 1.8, 8.68], [2.3, 1.68, 4.26], [4.32, 0.53, 4.58], [1.36, 5.78, 6.56], [7.98, 11.1, 1.55], [0.52, 8.23, 6.34], [10.77, 2.67, 10.05], [7.03, 2.55, 7.51], [11.07, 10.76, 6.24], [5.11, 5.44, 6.48], [3.51, 10.77, 1.45], [5.08, 5.53, 9.76], [5.98, 9.5, 1.0], [10.53, 8.24, 2.43], [9.85, 7.06, 10.21], [7.41, 5.18, 10.07], [9.61, 8.9, 5.0], [5.9, 3.19, 2.93], [8.18, 10.02, 10.72], [11.05, 1.65, 7.63], [9.91, 3.05, 4.01], [4.74, 9.47, 4.76], [0.99, 3.3, 2.77], [1.76, 8.25, 1.89], [3.04, 7.57, 5.61], [9.76, 10.84, 8.58], [3.65, 3.76, 10.36], [3.53, 3.95, 7.35], [7.2, 7.0, 6.22]], "Si": [[8.03, 2.17, 6.29], [0.33, 2.74, 8.67], [10.68, 3.41, 2.62], [0.72, 8.23, 3.11], [6.32, 1.89, 8.81], [6.18, 3.29, 4.51], [6.9, 10.07, 2.21], [6.23, 5.99, 5.41], [9.71, 2.36, 11.23], [2.09, 2.12, 2.71], [3.95, 8.84, 6.03], [1.48, 7.1, 5.66], [10.18, 0.36, 7.25], [11.11, 9.38, 5.45]]}}, "density": {"method": "The volume that VASP's r²SCAN+rVV10 gave after the learned potential's quench.", "known_error": "It was 4% from the measured density (root mean square) in 45 oxide glasses and dense films.", "g_per_cm3": 2.34}, "thermal_conductivity": {"method": "Calculated by the harmonic theory of Allen and Feldman, in r²SCAN+rVV10 without spin, by our plane-wave PAW DFT code. That relaxed the cell's atoms again at its volume, to 0.003 eV/Å, and found its force constants by perturbation theory, at 500 eV and Γ. They were interpolated to 4×4×4 wavevectors, with the long-ranged forces of the Born charges. A mode's diffusivity sums its couplings to the others by the heat flux, and we gave that sum's delta function a Gaussian's standard deviation of 1.6 meV, which is four spacings of the lower half of the modes. The modes have Bose–Einstein statistics, and the structure is frozen at every temperature. Anharmonicity, the long free paths of sound waves, any electrons' heat and a film's interfaces are left out.", "known_error": "It usually reads low, and it failed its check on films. For about 55 bulk oxide glasses at room temperature, it gave a median 0.8 of the measured value, and 0.65 to 1.1 for eight in ten. About a quarter of those were measured as diffusivities, which we multiplied by our own heat capacities. For 19 oxide and nitride films the median was 0.8 too, but that range was 0.5 to 1.6, and it predicted the changes between one laboratory's films no better than assuming none. In–Zn and In–Ga–Zn oxides read 0.45 to 0.75, and no oxide of Hf or Zr could be checked. Other temperatures are nearly unchecked, and the cold values can be much lower still, as Si₃N₄'s was at 100 K.", "at_300_k_w_per_m_k": 0.586, "along_x_y_and_z_at_300_k_w_per_m_k": [0.566, 0.529, 0.664], "by_temperature_w_per_m_k": {"100 K": 0.33, "150 K": 0.428, "200 K": 0.496, "250 K": 0.546, "300 K": 0.586, "400 K": 0.647, "500 K": 0.69, "600 K": 0.721}}, "dielectric_response": {"method": "Perturbation theory in r²SCAN+rVV10 by our DFT code, on a shifted 2×2×2 mesh, with the ions' part from the harmonic modes at Γ. One soft mode can dominate that part in a cell.", "known_error": "These weren't themselves checked against measurements. In 356 oxide cells both constants were a median 2% above those of a method in VASP, whose static constant erred by about 25% against measured oxides. That one was 1.6 to 1.8 times too high for five of nine films with much La or Zr, and only 0.4 to 0.6 of the four highest measured constants, those of Nb₂O₅, SrTa₂O₆, LaLuO₃ and a bismuth borate.", "electronic_dielectric_constant": 2.2, "static_dielectric_constant": 4.03, "mean_born_charges_e": {"B": 2.19, "Ge": 3.23, "O": -1.56, "Si": 3.24}}, "notes_on_the_results": {"caution": ["In this cell, as last relaxed in r²SCAN+rVV10 by our DFT code, boron has only two neighbours within 2 Å at 1 of 16 sites. The learned potential's fast quench often leaves such atoms, which a real glass needn't have. In r²SCAN+rVV10, cells with them typically have a harmonic mode at 1,800 to 2,100 cm⁻¹, which cells without them lack."]}, "run_times": ["r²SCAN+rVV10 relaxation, perturbation theory with a field and Allen–Feldman sums in our DFT code (100 atoms): 463 s on 16 vCPUs (AMD EPYC)."]}